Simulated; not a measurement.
{"formula": "Sr7Re4O19", "space_group": "C2/m", "property": "magnetic ordering temperature, exchange couplings and magnons", "method": {"name": "r²SCAN linear response, with a classical Monte Carlo", "program": "The DFT code and UppASD 6.0.2", "known_error": "On insulators it came within a fifth of the measured ordering temperature for 10 of 16 in our first test, but within a quarter for only 3 of 11 in a second, where it gave 0.5 to 5 times the measured one."}, "notes": ["These values belong to the calculated collinear order, which may well not be the real one, and another order would have others.", "The spins are turned slightly, with all the electrons free to relax, and the energy is mapped on E = −Σ J e·e over pairs of unit vectors, so a positive J favours parallel spins.", "The response is on a k-mesh of 40 points, with 612 empty bands and a smearing of 0.05 eV.", "The Curie–Weiss temperature is much rougher than an ordering temperature, and can have the wrong sign where couplings compete.", "A coupling's neighbours are the number of such pairs that an atom of its first site has, on average.", "With the same couplings, quantum spins S would have mean-field and Curie–Weiss temperatures (S + 1)/S times as large as these classical ones.", "An element's sites are numbered as they come in the structure.", "The values leave out spin–orbit coupling.", "The remaining notes are on the crystal's structure and ground state.", "The ground state's band edges weren't searched for again with spin–orbit coupling, so its gap with that may be too wide. The ground state's two gaps alone don't show whether spin–orbit coupling has inverted the bands.", "The magnetic orders were compared without spin–orbit coupling, which is strong on Re, and can change which is lowest.", "r²SCAN can choose the wrong magnetic order, or give one to a crystal that really has none."], "caution": "Some of these results are doubtful; see the notes after them.", "structure": {"cell": {"a": 13.668, "b": 5.581, "c": 10.385, "beta": 98.59}, "sites": [["Sr", "2a", 0, 0, 0], ["Sr", "4i", 0.0841, 0, 0.6655], ["Sr", "4i", 0.2904, 0, 0.9107], ["Sr", "4i", 0.3601, 0, 0.5437], ["Re", "4i", 0.17, 0, 0.2814], ["Re", "4i", 0.4657, 0, 0.1763], ["O", "2b", 0, 0.5, 0], ["O", "4i", 0.1017, 0, 0.4291], ["O", "4i", 0.1952, 0, 0.1151], ["O", "4i", 0.4543, 0, 0.3538], ["O", "8j", 0.0704, 0.2558, 0.2156], ["O", "8j", 0.1248, 0.255, 0.8741], ["O", "8j", 0.2436, 0.2603, 0.6532]], "relaxed_in": "r²SCAN", "starting_structure": "a measured one from the Crystallography Open Database"}, "values": {"neel_temperature_K": null, "mean_field_temperature_K": null, "curie_weiss_temperature_K": 357, "model_keeps_the_order": true, "magnon_bandwidth_meV": null, "mean_spins_with_what_they_induce_μB": {"Re2": 1.23}, "chief_couplings": [{"pair": "Re2–Re2", "distance_Å": 3.91, "neighbours": 1, "spins": "parallel", "J_meV": 94.1}, {"pair": "Re2–Re2", "distance_Å": 5.58, "neighbours": 2, "spins": "opposed", "J_meV": -3.7}, {"pair": "Re2–Re2", "distance_Å": 6.65, "neighbours": 1, "spins": "parallel", "J_meV": 0.23}, {"pair": "Re2–Re2", "distance_Å": 6.82, "neighbours": 2, "spins": "opposed", "J_meV": 2.2}, {"pair": "Re2–Re2", "distance_Å": 7.38, "neighbours": 2, "spins": "opposed", "J_meV": -0.27}, {"pair": "Re2–Re2", "distance_Å": 7.38, "neighbours": 2, "spins": "parallel", "J_meV": 0.14}]}, "ground_state": {"method": "r²SCAN", "program": "dft", "energy_above_hull_meV_per_atom": 0, "magnetic_order": "antiferromagnetic"}, "notes_on_the_results": {"notes": ["With all its spins parallel, the crystal lies 29 meV per spin above this order in r²SCAN, which is far more than in the model. So its spins don't follow the model, and none of these values can be relied on.", "In this calculation it is an insulator, with a gap of 0.26 eV. That is judged on a k-mesh, between whose points so narrow a gap may close. The moment on Re1 (0.21 μB) counts as induced, and not as a spin.", "All of one atom's couplings add up to: Re2 +98.6 meV. In such a sum each counts as positive where it favours this order. The model fades them out between 7 and 14 Å, and each sum is of the faded ones, though the chief couplings are given whole. In the model, parallel spins lie 3.0 meV per spin above this order, with the structure held.", "This order isn't quite stable in the model, but cooling it in UppASD finds nothing that is lower by a thousandth of its energy.", "In a classical Monte Carlo (UppASD) it is disordered even at a twenty-fifth of the 380 K of mean field, so no ordering temperature or magnons are given. Its couplings of over a twentieth of the strongest join the spins only into small groups.", "The remaining notes are on the crystal's structure and ground state.", "In its magnetic order, a distortion strains the crystal by up to 0.2% and shifts atoms by up to 0.01 Å, which is averaged out in the structure that is given.", "Without a U, the gap in r²SCAN of a compound with moments on an open d shell can be several times too narrow."]}, "run_times": {"this_property": ["r²SCAN single point (60 atoms, 24 k-points, spin-polarised, light settings): 30 s on 16 vCPUs (AMD EPYC).", "r²SCAN single point with exchange couplings (60 atoms, 40 k-points, spin-polarised): 33 min on 32 vCPUs (AMD EPYC).", "UppASD, classical Heisenberg Monte Carlo temperature scan with the model's ground state and spin waves (4 spins and 114 couplings per cell, supercells of some thousands of spins): 12 s on 16 vCPUs (AMD EPYC).", "Together these used 18 vCPU-hours."]}}